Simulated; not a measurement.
{"formula": "RbRhF5", "space_group": "Imma", "property": "band gap", "method": {"name": "HSE06, without phonons or spin–orbit coupling", "program": "dft", "known_error": "In our one test on a magnet of a 4d or 5d metal HSE06's gap was about 2 eV wider than the measured one, and in 44 magnetic insulators of 3d metals it missed by 0.7 eV on average."}, "notes": ["Excitations within a partly filled d shell can absorb light far below this gap.", "An atomic sphere holds only a third to three quarters of a 4d or 5d ion's spin.", "Coordinates of k are in the reciprocal axes of the conventional cell.", "The remaining notes are on the crystal's structure and ground state.", "r²SCAN can choose the wrong magnetic order, or give one to a crystal that really has none."], "caution": "The crystal's structure or ground state is in some doubt; see the notes after the results.", "values": {"band_gap_eV": 2.69, "gap_type": "indirect, but nearly direct", "valence_top_at": "zone-boundary point k = (0, 1, 0)", "conduction_bottom_at": "zone-boundary point k = (0, 0.5, 0.5)", "least_direct_gap_eV": 2.7, "least_direct_gap_at": "Γ", "sizes_of_the_largest_moments_within_atomic_spheres_μB": {"Rh": 0.59}}, "structure": {"cell": {"a": 7.537, "b": 8.073, "c": 7.933}, "sites": [["Rb", "4e", 0, 0.25, 0.7157], ["Rh", "4c", 0.25, 0.25, 0.25], ["F", "4e", 0, 0.25, 0.3312], ["F", "8g", 0.25, 0.0158, 0.25], ["F", "8i", 0.1952, 0.25, 0.0179]], "relaxed_in": "r²SCAN", "starting_structure": "a calculated one from the Alexandria database"}, "ground_state": {"method": "r²SCAN", "program": "dft", "energy_above_hull_meV_per_atom": 22, "band_gap_eV": 0.88, "magnetic_order": "antiferromagnetic"}, "notes_on_the_results": {"notes": ["The remaining notes are on the crystal's structure and ground state.", "The crystal lies 22 meV per atom above another structure of this formula, one built by analogy in space group P2_12_12_1.", "The ground state leaves out spin–orbit coupling, which is strong on Rh, and can change or remove the moments, and with them the order and any gap."]}, "run_times": {"this_property": ["HSE06 single point with band energies (14 atoms, 3×3×3 k-mesh, bands at 6 k-points, spin-polarised): 23 s on 16 vCPUs (Intel Xeon)."]}}